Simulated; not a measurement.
{"material": "amorphous SiO₂/largely crystalline HfO₂ with an oxide layer of Sr, at 10.9×10¹⁴ cations/cm²", "family": "thinner and thicker dipole layers between amorphous silica and largely crystalline hafnia", "design": {"dopant": "Sr", "codopant": null, "share": 50, "cations": 12}, "added_cations_1e14_per_cm2": {"Sr": 10.88}, "method": "Learned potentials made this structure. NEP89 quenched the two films, and PET-MAD relaxed them, and then, with every mass set to 25 u, melted the middle of the stack at 5000 K, held it at 3200 K for 4.5 ps, cooled it to 1400 K in 9 ps and then to 100 K, and relaxed it. r²SCAN in our DFT code at 500 eV (PAW, Γ point, dipole correction) then relaxed it for up to 12 steps, towards 0.12 eV/Å. Atoms tagged 0 stayed where the potentials put them, and those tagged 2 moved as one body. The undoped stacks' and crystalline oxides' values were calculated beforehand in our DFT code, with the same PAW files. A threshold shift is the vacuum step of a blank, which is the same stack with a layer of HfO₂, less this stack's. The blank's layer has as many cations as this one. What HSE06 adds to the blank is taken from a blank with eight. No cell was tested for whether bonds still join the silica to the hafnia.", "check_against_measurements": {"summary": "At these doses this method failed its check, on La, Al and Y. With 4 cations their shifts from the blank were 0.165 V off (root mean square), where predicting no shift gives 0.166, and with 12 they were 0.37 V off, against 0.29. From the stack with no layer, which wasn't the check's zero, they were 0.05 and 0.20 V off. At both doses the three came out in the measured order, and differences between them were 0.04 and 0.31 V off, against 0.26 and 0.47 for predicting none. The measured values were interpolated or scaled from other doses. The other elements, and the gap, thickness and energy, are unchecked.", "properties": {}}, "limits": "There is no silicon channel, gate metal or fixed charge, and the layer was put at the interface by hand. The potentials have no explicit long-range electrostatics. PET-MAD's energies favour large dipoles more than r²SCAN's do, so it probably exaggerates differences between layers. The slab's free faces can set its gap. The melt's height is fixed by an assumed volume for each oxide, which the added thickness mostly repeats.", "zero_of_the_shifts": "The blank only adds HfO₂ to HfO₂, which should shift nothing, yet its vacuum step lies 0.41 ± 0.05 V from that of the stack with no layer, for an unknown cause. So the zero of these shifts is unsure by about that much, and those from the blank were mostly more negative than the measured ones.", "cells": 128, "threshold_shift_V": {"mean": -1.608, "standard_error": 0.092}, "added_thickness_angstrom": {"mean": 3.806, "standard_error": 0.023}, "slab_gap_r2SCAN_plus_HSE06_opening_eV": {"mean": 4.367, "standard_error": 0.056}, "energy_per_cation_from_crystalline_oxide_eV": {"mean": -0.891, "standard_error": 0.02}, "single_cells_shifts_V": [-3.0, -2.01, -1.57, 1.21, -0.9, -0.63, -1.08, -1.97, -1.09, -0.45, -1.46, -2.71, -0.79, -1.2, -0.18, -1.71, -2.26, -2.31, -0.98, -0.42, -2.03, -2.25, 0.59, 0.12, -2.11, -1.36, -1.61, -0.33, -2.49, -2.06, -0.43, -0.12, -1.96, -1.23, -1.51, -4.1, -3.61, -2.21, -3.45, -2.26, -1.18, -2.45, -0.58, -1.79, -1.77, 0.43, -1.17, 0.16, -0.7, -2.84, -1.04, -2.57, -2.42, -1.0, -1.39, -2.59, -0.11, -4.54, -3.71, -0.33, -1.09, -1.21, -1.83, -3.34, -1.23, -0.3, -2.0, -2.51, -3.46, -2.09, -2.0, -3.27, -1.35, -1.33, -1.49, -2.4, -1.4, -1.97, -2.47, -1.69, -1.86, -2.29, -0.4, -0.94, -1.17, -2.37, -1.42, -1.65, -2.44, -0.96, -1.87, -2.89, -2.51, -2.49, -1.97, -2.23, -1.07, -2.17, -2.88, -2.44, -0.62, -0.26, -1.56, -1.01, -1.52, -2.3, -2.24, -2.28, -1.88, -2.08, -1.57, -1.39, -2.61, 0.13, -0.08, -0.49, -0.32, -0.02, -1.31, -0.73, -1.24, -1.14, -0.36, -1.83, -1.72, -4.6, -1.01, -1.86], "report": "Means over 128 cells, each ± its standard error. Learned potentials melted, quenched and relaxed them, and r²SCAN relaxed their middles further.\nThreshold shift from the blank: −1.61 ± 0.09 V. Single cells scatter by 1.04 V, with quartiles of −2.27, −1.59 and −0.99 V.\nThat is a dipole of −0.39 ± 0.02 D for each added cation, counted positive where the hafnia's side is positive.\nFrom the stack with no layer, the shift would be −1.20 ± 0.10 V. At this dose that zero came nearer the measurements, on the three elements that were compared.\nFormal ionic charges on the same atoms, with no electronic screening, would give −1.74 ± 0.37 V from the blank.\nIn 4 of the cells, HSE06 at fixed atoms moves the shift by −0.01 ± 0.03 V. That isn't included.\nMeasured with Sr alone, in other stacks: the most negative of five caps of unknown dose (Kirsch et al., Applied Physics Letters, 2008), whose shifts were 0.25 to 0.6 V in size (Sivasubramani et al., VLSI Symposium 2007).\nSr: effective coordination number 5.2, with Sr–O bonds of 2.52 Å. Of its oxygens, 53% also bind Si and 51% Hf. Its depths have a standard deviation of 2.6 Å.\nAgainst the stack with no layer, Si–O–Si bridges change by −3.1 ± 0.2 a cell, and oxygens on just one Si by +6.3 ± 0.4. Against the blank, whose HfO₂ itself opens about two bridges, they change by −0.7 ± 0.2 and +1.5 ± 0.4.\nCells with an O–O bond: 1.\nThickness added to the stack with no layer: +3.81 ± 0.02 Å. The melt was held 3.84 Å taller, by an assumed 35.3 Å³ for each added cation with its oxygen, so this thickness mostly repeats an input.\nGap of the whole slab: 4.37 ± 0.06 eV, against 5.10 in the blank. It is r²SCAN's mean of 3.36 eV, plus the 1.01 eV that HSE06 adds in 4 of the cells.\nIn r²SCAN the highest filled state lies 94% on O, with 21% in the two unmelted outer layers. In r²SCAN the lowest empty state lies 59% on O, 15% on Si, 13% on Sr, 13% on Hf, with 48% in the two unmelted outer layers. A state's shares are as our DFT code divides it among the atoms, and another division would give other shares.\nEnergy to take in a cation from SrO (space group 225, relaxed in r²SCAN in VASP): −0.89 ± 0.02 eV. It includes what the fast quench leaves in the glass.\nThe blank's layer has as many cations as this one. What HSE06 adds to the blank is taken from a blank with eight. No cell was tested for whether bonds still join the silica to the hafnia.\nr²SCAN's root mean square force on the melted atoms was 0.31 eV/Å before it relaxed them. The largest force left in a cell has a median of 0.11 eV/Å, and is at most 4.07.", "run_times": ["melt and quench of 2 cells with the learned potential PET-MAD, 64 runs (168 atoms): 3,206 to 5,577 s each on 4 vCPUs (AMD EPYC, Intel Xeon).", "r²SCAN relaxation in our DFT code, 128 runs (168 atoms): 98 to 1,326 s each on 16 vCPUs (AMD EPYC, Intel Xeon).", "HSE06 single point in our DFT code, 4 runs (168 atoms): 426 to 1,154 s each on 16 vCPUs (AMD EPYC, Intel Xeon)."]}